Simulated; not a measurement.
{"formula": "C12H14Cl4CuF2N2", "space_group": "P2_1/c", "property": "Bader charges", "method": {"name": "r²SCAN+rVV10, with Bader's analysis of the density", "program": "our DFT code", "known_error": "In our tests on over 100 crystals, our DFT code's and VASP's mean charges of an element differed by 0.01 e in the median, and by about 0.3 e at most, in perchlorates, where our DFT code's match a calculation with all the electrons."}, "notes": ["Sites are numbered by element in the order of the structure's list, and are given only where an element's atoms differ by 0.05 e or more.", "A Bader charge is not an oxidation state: in a salt it's usually smaller, and in an alloy it also counts how the atoms share the space.", "Our own script averages the atoms' charges, and gives any maximum of the density on a bond between two like atoms of a non-metal or metalloid to those atoms.", "The remaining notes are on the crystal's structure and ground state.", "r²SCAN binds monovalent Cu in halides too weakly against divalent Cu and the metal, by 0.3 to 0.5 eV for each Cu atom in our tests against measurement. So it makes the real CuCl, CuBr and CuI unstable, and halides with less Cu too stable.", "Without a U, the gap in r²SCAN+rVV10 of a compound with moments on an open d shell can be several times too narrow.", "r²SCAN+rVV10 can choose the wrong magnetic order, or give one to a crystal that really has none."], "caution": "The crystal's structure or ground state is in some doubt; see the notes after the results.", "values": {"mean_charges_e": {"N": -1.17, "H": 0.27, "Cu": 1.0, "C": 0.13, "Cl": -0.65, "F": -0.69}, "charges_of_unlike_sites_e": {"H1": 0.5, "H2": 0.49, "H3": 0.49, "H4": 0.1, "H5": 0.1, "H6": 0.09, "H7": 0.09, "C1": 0.26, "C2": 0.02, "C3": 0.01, "C4": 0.02, "C5": 0.03, "C6": 0.46}, "mean_basin_volumes_Å3": {"N": 12.7, "H": 4.6, "Cu": 10.7, "C": 10.8, "Cl": 28.1, "F": 15.9}}, "structure": {"cell": {"a": 15.082, "b": 7.229, "c": 7.019, "beta": 97.5}, "sites": [["N", "4e", 0.1493, 0.0263, 0.523], ["H", "4e", 0.1108, 0.5611, 0.0958], ["H", "4e", 0.1344, 0.003, 0.3766], ["H", "4e", 0.1299, 0.1617, 0.5451], ["H", "4e", 0.227, 0.7009, 0.2947], ["H", "4e", 0.279, 0.2147, 0.3882], ["H", "4e", 0.3897, 0.7127, 0.4203], ["H", "4e", 0.4416, 0.2026, 0.5131], ["Cu", "2a", 0, 0, 0], ["C", "4e", 0.2448, 0.0079, 0.5866], ["C", "4e", 0.2744, 0.6144, 0.2332], ["C", "4e", 0.3036, 0.121, 0.5034], ["C", "4e", 0.3649, 0.6209, 0.3035], ["C", "4e", 0.3941, 0.1149, 0.5725], ["C", "4e", 0.4223, 0.504, 0.2228], ["Cl", "4e", 0.0208, 0.71, 0.2632], ["Cl", "4e", 0.152, 0.0388, 0.0665], ["F", "4e", 0.5101, 0.5045, 0.2938]], "relaxed_in": "r²SCAN+rVV10", "starting_structure": "a measured one from the Crystallography Open Database"}, "ground_state": {"method": "r²SCAN+rVV10", "program": "our DFT code", "energy_above_hull_meV_per_atom": 167, "magnetic_order": "ferromagnetic", "kind_of_order_is_decided_in_this_method": false}, "notes_on_the_results": {"notes": ["The remaining notes are on the crystal's structure and ground state.", "Its volume ends 6% smaller than in the measured structure from which it began. The calculation leaves out thermal and zero-point expansion.", "The magnetic order is undecided, since the lowest states are too close to rank with confidence."]}, "run_times": {"this_property": ["Our DFT code, r²SCAN+rVV10 single point with Bader charges (70 atoms, 60 k-points, spin-polarised): 1.8 min on 16 vCPUs (AMD EPYC)."]}}